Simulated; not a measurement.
{"formula": "CsNaC2", "space_group": "Pbcm", "property": "elastic stiffness", "method": {"name": "r²SCAN, from the stresses under strains of about 1% with the atoms relaxed, at 0 K", "program": "dft", "known_error": "In our tests of r²SCAN on semiconductors and insulators without moments, the bulk modulus was typically 6% from the measured one (167 crystals), and the shear modulus 4%, mostly too high (57)."}, "notes": ["The constants are the independent ones, in Voigt's notation, with x along a and y in the plane of a and b.", "The first three moduli are a polycrystal's, as Hill's means of Reuss's and Voigt's bounds, and they give the sound speeds and the Debye temperature. The hydrostatic bulk modulus is a single crystal's, in the limit of zero pressure. The minimum conductivity is Cahill's estimate of what vibrations alone would carry in the same solid fully disordered, at high temperature, and isn't the crystal's.", "An elastically stable crystal can still have unstable vibrations.", "The remaining notes are on the crystal's structure and ground state.", "The gap in r²SCAN is typically 20 to 30% too narrow, by our tests."], "values": {"bulk_modulus_GPa": 22.9, "shear_modulus_GPa": 8.9, "young_modulus_GPa": 23.7, "poisson_ratio": 0.33, "elastically_stable": true, "elastic_constants_GPa": {"C11": 33.0, "C12": 23.2, "C13": 13.7, "C22": 36.3, "C23": 11.7, "C33": 40.2, "C44": 12.9, "C55": 6.3, "C66": 8.3}, "density_g_per_cm3": 3.19, "hydrostatic_bulk_modulus_GPa": 22.9, "bulk_modulus_bounds_GPa": [22.9, 22.9], "shear_modulus_bounds_GPa": [8.3, 9.6], "universal_anisotropy_index": 0.78, "bulk_over_shear_modulus": 2.57, "young_moduli_along_x_y_z_GPa": [17.1, 19.9, 34.3], "linear_compressibilities_along_x_y_z_per_TPa": [14.3, 13.2, 16.2], "longitudinal_sound_speed_km_per_s": 3.3, "transverse_sound_speed_km_per_s": 1.67, "mean_sound_speed_km_per_s": 1.87, "debye_temperature_K": 195, "minimum_lattice_thermal_conductivity_W_per_m_K": 0.45}, "structure": {"cell": {"a": 8.304, "b": 6.912, "c": 6.521}, "sites": [["Cs", "4d", 0.1562, 0.0417, 0.25], ["Na", "4c", 0.5398, 0.25, 0], ["C", "4d", 0.2483, 0.562, 0.25], ["C", "4d", 0.373, 0.459, 0.25]], "relaxed_in": "r²SCAN", "starting_structure": "a calculated one from the Materials Project"}, "ground_state": {"method": "r²SCAN", "program": "dft", "energy_above_hull_meV_per_atom": 167, "magnetic_order": "none"}, "run_times": {"this_property": ["r²SCAN relaxation in a fixed cell for the elastic constants, 7 runs (16 atoms, 54 k-points): from 10 s (4 steps) to 17 s (5 steps) on 16 vCPUs (Intel Xeon), summing to 94 s."]}}